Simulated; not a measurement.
{"formula": "Co(H3PO4)2(H2PO4)2", "space_group": "P-1", "property": "magnetic ground state among collinear orders", "method": {"name": "r²SCAN+U+rVV10 (U = 2.3 eV on Co)", "program": "dft", "known_error": "On oxides and halides with a U in our tests, it told rightly whether a magnet has a net moment or is an antiferromagnet in 158 of 184, missed measured ordered moments by 0.3 μB on average, and gave an order to 10 of 11 that really have none. Its competing phases and elements may have used one too. Put on one zero, their energies agreed within 0.13 meV per atom in nine of ten, but about one magnetic run in fifty ended in another state."}, "notes": ["The moments are spins alone, and a site's is that within a sphere whose radius is about 0.4 of its atom's shortest bond.", "In our tests on oxides, the gap in r²SCAN with a U missed measured ones by 0.5 eV on average, and was about as often too wide as too narrow."], "caution": "Some of these results are doubtful; see the notes after them.", "values": {"magnetic_order": "ferromagnetic", "kind_of_order_is_decided_in_this_method": false, "net_moment_μB_per_formula_unit": 3.0, "magnetisation_T": 0.12, "site_moments_μB": {"Co": 2.65}, "list_of_orders": [{"order": "spins opposed in all of the Co–Co pairs at 5.25 Å, all at 7.11 Å and none at 7.97 Å", "energy_meV_per_magnetic_atom": -0.7}, {"order": "spins opposed in all of the Co–Co pairs at 5.25 Å, all at 7.11 Å and all at 7.97 Å", "energy_meV_per_magnetic_atom": -0.7}, {"order": "spins opposed in all of the Co–Co pairs at 5.25 Å, none at 7.11 Å and none at 7.97 Å", "energy_meV_per_magnetic_atom": -0.7}, {"order": "spins opposed in all of the Co–Co pairs at 5.25 Å, none at 7.11 Å and all at 7.97 Å", "energy_meV_per_magnetic_atom": -0.7}, {"order": "parallel spins", "energy_meV_per_magnetic_atom": 0}]}, "structure": {"cell": {"a": 5.249, "b": 7.114, "c": 7.97, "alpha": 100.24, "beta": 97.46, "gamma": 92.47}, "sites": [["Co", "1a", 0, 0, 0], ["H", "2i", 0.0135, 0.6343, 0.7596], ["H", "2i", 0.2288, 0.1338, 0.5762], ["H", "2i", 0.3473, 0.3206, 0.9622], ["H", "2i", 0.3659, 0.9095, 0.2643], ["H", "2i", 0.3999, 0.4199, 0.3597], ["P", "2i", 0.0494, 0.3262, 0.7506], ["P", "2i", 0.433, 0.828, 0.7705], ["O", "2i", 0.0965, 0.495, 0.2762], ["O", "2i", 0.106, 0.2333, 0.5667], ["O", "2i", 0.107, 0.8119, 0.1734], ["O", "2i", 0.1617, 0.8189, 0.8164], ["O", "2i", 0.3073, 0.3972, 0.8683], ["O", "2i", 0.3512, 0.1662, 0.0825], ["O", "2i", 0.4443, 0.6503, 0.6244], ["O", "2i", 0.467, 0.0108, 0.6875]], "relaxed_in": "r²SCAN+U+rVV10 (U = 2.3 eV on Co)", "starting_structure": "a calculated one from the Materials Project"}, "ground_state": {"method": "r²SCAN+U+rVV10", "program": "dft", "energy_above_hull_meV_per_atom": 0}, "notes_on_the_results": {"notes": ["By their coarse meshes of k-points, the list's energies can be several meV off.", "The lowest orders that were compared lie within 1 meV per magnetic atom of each other, so in this method the crystal would order only below about 10 K, if at all, unless other pairs of spins couple more strongly.", "The magnetic order is undecided, since the lowest states are too close to rank with confidence. One of them has opposed spins and no net moment, and the values are for another.", "No state is clearly lower than this one, of those found from nine collinear starts. The list's distances and energies, per Co, are from rougher runs with fewer k-points, on the structure relaxed from parallel spins. With the full k-points, and relaxed only where that promised a gain, the best other state lies 0.7 meV per Co lower. That is so slight that parallel spins are shown by convention. The list leaves out further states, from 0.0 up.", "The electrons with a U may settle in several states, and this is the lowest that a search found in this cell."]}}